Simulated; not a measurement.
{"formula": "K2ScSi4O10F", "space_group": "I4/m", "property": "refractive index and optical absorption", "method": {"name": "r²SCAN by independent particles, moved to HSE06's gap, without excitons, local fields, phonons or spin–orbit coupling", "program": "dft", "known_error": "In our tests on 54 crystals with direct gaps over 1.2 eV, it missed the refractive index measured below the gap by 3% on average, while Abbe numbers were about a quarter too high, and absorption near the edge was often only half the measured."}, "notes": ["The onsets share the error of HSE06's gap. In our tests on 19 crystals other than halides to which it gave over 6 eV, HSE06 missed the measured gap, mostly an edge of absorption, by 0.65 eV on average, and was usually too narrow.", "The remaining notes are on the crystal's structure and ground state.", "The gap in r²SCAN is typically 20 to 30% too narrow, by our tests."], "values": {"refractive_index_at_long_wavelengths": 1.55, "electronic_permittivity": 2.4, "refractive_index_at_589_nm": 1.56, "refractive_index_at_589_nm_by_polarisation": {"across c": 1.57, "along c": 1.54}, "birefringence_at_long_wavelengths": 0.021, "birefringence_at_589_nm": 0.023, "abbe_number": 70, "onset_of_direct_absorption_at_1_per_μm_eV": 7.31, "onset_above_band_gap_eV": 0.75, "onset_of_direct_absorption_at_10_per_μm_eV": 7.75, "direct_absorption_at_589_nm_per_μm": 0, "efficiency_of_an_ideal_solar_cell_0.5_μm_thick_by_direct_absorption_percent": 0.0}, "structure": {"cell": {"a": 11.221, "c": 8.169}, "sites": [["K", "8h", 0.1832, 0.1819, 0], ["Sc", "4e", 0, 0, 0.2551], ["Si", "16i", 0.0112, 0.6863, 0.3084], ["O", "8h", 0.183, 0.4466, 0], ["O", "16i", 0.0014, 0.1842, 0.2348], ["O", "16i", 0.1138, 0.6149, 0.2048], ["F", "2a", 0, 0, 0], ["F", "2b", 0, 0, 0.5]], "relaxed_in": "r²SCAN", "starting_structure": "a measured one from the Crystallography Open Database"}, "ground_state": {"method": "r²SCAN", "program": "dft", "energy_above_hull_meV_per_atom": 0, "magnetic_order": "none"}, "notes_on_the_results": {"notes": ["Every transition is moved up by 1.14 eV, which makes the least direct gap 6.63 eV, as in HSE06. The band gap in HSE06 is 6.56 eV, and without phonons nothing is absorbed between the two.", "The transition across r²SCAN's least direct gap, at Γ, is forbidden or nearly so: its Kane energy 2|p|²/m is under 0.01 eV. The first transition at that point whose mean Kane energy is 1 eV or more lies 1.34 eV higher.", "Direct absorption that is under 1 per μm, but can still matter in a thick piece, begins at the least direct gap of 6.63 eV.", "Some polarisation reaches 1 per μm at 7.22 eV, and at 7.46 eV all of them do, a spread of 0.24 eV. By axis, it is first reached at 7.22 eV across c and 7.46 eV along c.", "Up to 14 eV, the mean ε₂, smoothed, has peaks of 2.1 at 8.1 eV, 1.9 at 10.3 eV and 2.7 at 11.7 eV."]}, "run_times": {"this_property": ["HSE06 single point with band energies (36 atoms, 3×3×3 k-mesh, bands at 4 k-points): 80 s on 16 vCPUs (AMD EPYC).", "r²SCAN single point with independent-particle optics, 2 runs (36 atoms, 32 k-points): 35 s (1 k-point for the optics, 79 empty bands) and 12 min (119 empty bands) on 4 vCPUs (AMD EPYC).", "Together these used 70 vCPU-minutes."]}}